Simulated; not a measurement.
{"formula": "Ti4Ir5Zn", "space_group": "P4/mmm", "property": "electric field gradients and quadrupole couplings", "method": {"name": "r²SCAN", "program": "dft", "known_error": "These runs use's own PAW data, which differ from the ground state's."}, "notes": ["The gradients are for atoms at rest. Vzz is the tensor's principal value of largest size. A coupling is the size of eQVzz/h, for the isotope's tabulated quadrupole moment Q (Stone, IAEA, INDC(NDS)-0833, 2021). A site's number counts its element's sites in the structure's order.", "Spin–orbit coupling is left out, which can move the gradients at and beside Ir. In our tests it moved some heavy elements' by next to nothing, and Bi's in Bi₂Se₃ by over half."], "caution": "Some of these results are doubtful; see the notes after them.", "structure": {"cell": {"a": 2.962, "c": 16.665}, "sites": [["Ti", "2g", 0, 0, 0.1037], ["Ti", "2g", 0, 0, 0.3096], ["Ir", "1c", 0.5, 0.5, 0], ["Ir", "2h", 0.5, 0.5, 0.2081], ["Ir", "2h", 0.5, 0.5, 0.4023], ["Zn", "1b", 0, 0, 0.5]], "relaxed_in": "r²SCAN", "starting_structure": "a calculated one from the Alexandria database"}, "values": {"sites": {"Ti1": {"Vzz_1e21_V_per_m2": -0.46, "asymmetry": 0.0, "isotope": "49Ti", "quadrupole_coupling_size_MHz": 2.73, "highest_NQR_line_MHz": 0.585}, "Ti2": {"Vzz_1e21_V_per_m2": 1.11, "asymmetry": 0.0, "isotope": "49Ti", "quadrupole_coupling_size_MHz": 6.63, "highest_NQR_line_MHz": 1.42}, "Ir1": {"Vzz_1e21_V_per_m2": 7.76, "asymmetry": 0.0, "Vzz_axis": "along c", "isotope": "191Ir", "quadrupole_coupling_size_MHz": 153, "highest_NQR_line_MHz": 76.6}, "Ir2": {"Vzz_1e21_V_per_m2": 7.95, "asymmetry": 0.0, "Vzz_axis": "along c", "isotope": "191Ir", "quadrupole_coupling_size_MHz": 157, "highest_NQR_line_MHz": 78.4}, "Ir3": {"Vzz_1e21_V_per_m2": 3.47, "asymmetry": 0.0, "Vzz_axis": "along c", "isotope": "191Ir", "quadrupole_coupling_size_MHz": 68.4, "highest_NQR_line_MHz": 34.2}, "Zn": {"Vzz_1e21_V_per_m2": -0.59, "asymmetry": 0.0, "isotope": "67Zn", "quadrupole_coupling_size_MHz": 1.75, "highest_NQR_line_MHz": 0.525}}}, "ground_state": {"method": "r²SCAN", "program": "dft", "energy_above_hull_meV_per_atom": 46, "magnetic_order": "none"}, "notes_on_the_results": {"notes": ["At Ir3, a coarser mesh of k-points changes the gradient by 5%.", "By Löwdin's projections in the DFT code, Ir1's d orbitals hold 8.01 electrons, and dxy + dx²−y² − (dxz + dyz)/2 − dz² is −0.13, with z along the axis of Vzz; Ir2's d orbitals hold 8.01 electrons, and dxy + dx²−y² − (dxz + dyz)/2 − dz² is −0.10, with z along the axis of Vzz; Ir3's d orbitals hold 8.17 electrons, and dxy + dx²−y² − (dxz + dyz)/2 − dz² is −0.07, with z along the axis of Vzz. These counts move charge from anions to cations, so they compare only between sites with like neighbours, and to about 0.03 electron. A positive imbalance makes Vzz more positive, but uneven p orbitals, which aren't counted, often outweigh it.", "The gradient at Ir1, Ir2 and Ir3 is less sure than the known error says.", "At Ti1, Ti2 and Zn, a coarser mesh of k-points may change the gradient by up to a quarter, or by 0.04 × 10²¹ V/m² where it is small."]}, "run_times": {"this_property": ["r²SCAN single point with electric field gradients (10 atoms, 2,700 k-points): 2.0 min on 4 vCPUs (Intel Xeon).", "r²SCAN single point with electric field gradients on a coarser k-mesh as a check (10 atoms, 1,350 k-points): 33 s on 4 vCPUs (Intel Xeon).", "r²SCAN single point (10 atoms, 576 k-points): 38 s on 4 vCPUs (Intel Xeon).", "Together these used 13 vCPU-minutes."]}}